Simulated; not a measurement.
{"formula": "Zr2MoRu5B2", "space_group": "P4/mbm", "property": "optical response and colour of a metal", "method": {"name": "r²SCAN", "program": "dft", "known_error": "In our tests on 21 metals, its reflectance near 633 nm missed the measured one by 4 percentage points in the median, but by 19 to 28 in copper, TiN and AuAl₂, and in an earlier test by 38 in VN."}, "notes": ["The spectrum is that of independent particles, without local fields or spin–orbit coupling. The free electrons' damping isn't calculated, but taken as 0.1 eV. The transitions between bands are smeared by 0.1 eV, and their lifetimes, which would smooth peaks and dips, are left out.", "A reflectance is a flat surface's at normal incidence, and the colour is that of its mirror reflection in daylight. They and ε are means over polarisations. The film is free-standing and has that mean ε, and the sunlight is AM1.5G. The sphere is far smaller than the wavelength, and a value for a range is a mean over photon energy.", "The lowest plasmon is taken as the first energy at which ε₁ rises through zero with an ε₂ under 2, or under 5 if that zero is sharp. The strongest peak of energy loss can lie far higher. Over 8 eV ε₁ often grazes zero, so the plasmon can be many eV wide, and another zero could have counted. Its energy hasn't been tested against measurement."], "structure": {"cell": {"a": 9.42, "c": 3.065}, "sites": [["Zr", "4g", 0.1759, 0.6759, 0], ["Mo", "2a", 0, 0, 0], ["Ru", "2c", 0, 0.5, 0.5], ["Ru", "8j", 0.0708, 0.2165, 0.5], ["B", "4g", 0.3788, 0.8788, 0]], "relaxed_in": "r²SCAN", "starting_structure": "a calculated one from the Alexandria database"}, "values": {"unscreened_plasma_energy_of_free_electrons_eV": 2.55, "least_unscreened_plasma_energy_over_polarisations_eV": 2.25, "polarisation_of_plasmon_and_onset": "along c", "lowest_plasmon_eV": 22.32, "interband_onset_eV": null, "reflectance_percent": {"450 nm": 57, "550 nm": 57, "633 nm": 58, "650 nm": 59}, "permittivity_at_633_nm": {"ε1": 14, "ε2": 35}, "interband_ε2": {"0.5 eV": 11, "0.75 eV": 12, "1 eV": 18, "1.25 eV": 28, "1.5 eV": 39, "2 eV": 34, "3 eV": 30, "5 eV": 13}, "colour_CIELAB": {"L*": 80, "a*": 1, "b*": 0, "C*": 1}, "sunlight_absorbed_by_an_opaque_piece_percent": 43, "daylight_through_a_10_nm_film_percent": 12, "width_of_hyperbolic_range_eV": 0.0, "absorption_of_a_small_sphere_in_water_um2_per_um3": {"400 to 700 nm": 7.1, "700 to 1350 nm": 1.8}, "mean_interband_ε2_from_800_to_2500_nm": 22}, "ground_state": {"method": "r²SCAN", "program": "dft", "energy_above_hull_meV_per_atom": 0, "magnetic_order": "none"}, "notes_on_the_results": {"notes": ["The free electrons' plasma energy is 2.55 eV (2.3 across c and 3.1 along c). The plasmon is given for light polarised along c, where the crystal conducts best. That polarisation's ε₁ first rises through zero at 0.43 eV, but with an ε₂ of 19 that is too damped to count as a plasmon. The lowest zero that is sharp, or has little loss, is the plasmon at 22.32 eV.", "Up to 8 eV, the mean ε₂ of the transitions between bands has a local peak of 40 at 1.6 eV. For light polarised along c, the ε₂ of the transitions between bands is already over 1 at 0.3 eV, the lowest energy that is looked at, so no onset is given. A clear window, in which it stays under 1 just above the plasmon, is looked for only where the plasmon lies under 5 eV.", "At 633 nm, depending on the polarisation, it reflects 59% across c and 57% along c, a contrast of 2 points.", "The absorption of a small sphere of it in water has no strong, clear peak between 0.5 and 5 eV, but rises to 41 μm² per μm³ by 5 eV. The sphere's plasmon needs ε₁ near −3.5 and a small ε₂.", "From 3.28 eV to 3.33 eV, ε₁ is negative for one polarisation and positive for another. But to count as hyperbolic it has to be larger in size than ε₂ in both, and no such range is 0.05 eV wide. Within that stretch it comes nearest at 3.31 eV, where ε is −0.94 + 29i across c and 0.76 + 30i along c."]}, "run_times": {"this_property": ["r²SCAN single point with independent-particle optics (20 atoms, 224 k-points, 112-point k-mesh for the optics, 293 bands, k·p interpolation between the k-points): 7.4 min on 4 vCPUs (Intel Xeon)."]}}